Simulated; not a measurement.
{"formula": "La12AlSi5", "space_group": "Immm", "property": "orbital make-up of the electronic states", "method": {"name": "r²SCAN, with Löwdin's projections of the states", "program": "our DFT code", "known_error": "In our tests on 61 crystals, our DFT code and VASP agreed within 0.05 eV on a centre and 1 point on a share nine times in ten, but another choice of orbitals often changes a share by 10 to 60% of itself, and typically moves a centre by 0.1 eV, or by 0.3 for an early metal's d and 0.7 for a metal's p."}, "notes": ["Our DFT code projects the states on free atoms' orbitals, made orthogonal by Löwdin's method, and our own script averages over energy, so counts and shares are approximate.", "A shell's centre is the mean energy of the middle 80% of its filled states, over all its element's atoms, and its marks are the means around their 10% and 90% points. Its count includes its share of the bonds, so a formally empty shell has one too.", "Energies are from the Fermi level, and states are counted down to −12 eV, or −17 for La 5d, Al 3p and Si 3p. A shell may have gaps between its marks, so its centre is a mean and needn't be a level. Weight in a distant band can pull a mark far out, and the centre too.", "Densities of states are of both spins, and are converged to about 5%, except beside narrow peaks and in dips. Those at the Fermi level are averaged over about 0.1 eV, so beside a steep edge they take in its tail.", "The rest of the states lies in shells that aren't named, such as most elements' outer s, or in no orbital, as between the atoms. Most metals' empty p shells aren't projected on, so their neighbours' counts and shares take in part of that weight.", "The d shell of La is wide enough to take in part of the neighbours' states, so its weight in the filled states and at the Fermi level can be too high.", "The f shell of La is empty in the free atom, so its count is mixed in from other states, and its weight in the filled states and at the Fermi level depends much on the projection."], "values": {"filled_shells": {"La 5d": {"electrons_per_atom": 2.2, "centre_eV": -1.41, "lower_mark_eV": -4.4, "upper_mark_eV": -0.2}, "La 4f": {"electrons_per_atom": 0.1, "centre_eV": -1.13, "lower_mark_eV": -3.3, "upper_mark_eV": -0.2}, "Al 3p": {"electrons_per_atom": 2.3, "centre_eV": -0.96, "lower_mark_eV": -2.1, "upper_mark_eV": -0.4}, "Si 3p": {"electrons_per_atom": 2.8, "centre_eV": -2.12, "lower_mark_eV": -3.9, "upper_mark_eV": -0.9}}, "states_at_the_fermi_level_per_eV_per_atom": 0.78, "mean_states_per_eV_per_atom_in_ranges_from_the_fermi_level": {"−1.5 to 0 eV": 0.88, "−0.3 to 0 eV": 0.78, "0 to 0.3 eV": 0.96, "0 to 1.5 eV": 1.26}, "shares_at_the_fermi_level_percent": {"La 5d": 78, "La 4f": 7, "Si 3p": 6, "Al 3p": 2, "the rest": 8}, "states_at_the_fermi_level_per_eV_per_atom_of_its_element": {"La 5d": 0.91, "La 4f": 0.078, "Al 3p": 0.24, "Si 3p": 0.16}}, "structure": {"cell": {"a": 9.932, "b": 10.327, "c": 10.666}, "sites": [["La", "8l", 0, 0.1983, 0.2607], ["La", "8m", 0.289, 0, 0.178], ["La", "8n", 0.2358, 0.3225, 0], ["Al", "2a", 0, 0, 0], ["Si", "2c", 0.5, 0.5, 0], ["Si", "4h", 0, 0.3806, 0.5], ["Si", "4j", 0.5, 0, 0.3887]], "relaxed_in": "r²SCAN", "starting_structure": "a calculated one from the Alexandria database"}, "ground_state": {"method": "r²SCAN", "program": "our DFT code", "energy_above_hull_meV_per_atom": 34, "magnetic_order": "none"}, "notes_on_the_results": {"notes": ["Within 1.5 eV of the Fermi level the density of states, per eV and atom and averaged over about 0.1 eV, is highest (2.06) at the upper end of that range. Within 1.5 eV of the Fermi level it is lowest (0.74) at −0.25 eV."]}, "run_times": {"this_property": ["Our DFT code, r²SCAN single point with density of states (18 atoms, 5×5×5 k-mesh, 9×9×9 k-mesh for the density of states): 81 s on 16 vCPUs (AMD EPYC)."]}}